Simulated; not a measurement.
{"subject": "Diffusion of one Nb adatom on monolayer 1T-HfSe₂", "series": ["Adatoms on monolayer 1T-HfSe₂, in which the adatom changes", "Nb adatoms on free-standing monolayers, in which the monolayer changes"], "substrate": "The cell has Hf₁₆Se₃₂ and one adatom, in 15.02 × 15.02 Å at 60°, and is 18.6 Å high. The sheet is free-standing, with no atom held, and its unstrained r²SCAN+rVV10 lattice constant is 3.755 Å. The clean slab was relaxed in each semilocal method, also from one random shake, which found nothing lower by over 0.02 eV.", "method": {"r²SCAN+rVV10": "Plane-wave PAW in the DFT code, with a cutoff of 450 eV (the middle of a smooth one), 2 × 2 k-points centred on Γ, Gaussian smearing of 0.01 eV extrapolated to zero, and a dipole correction. Spin is collinear, with a free moment. Each site and saddle is converged to 0.03 eV/Å on DFT's own forces, and each saddle's DFT curvature along its path is negative or nearly zero, unless a doubt says otherwise. Forces had an SCF tolerance of 1e-6 eV an atom, which is looser than the default. Each energy had the default, and the program's search for lower electronic states.", "rev-vdW-DF2": "Converged in the same way at its own lattice constant (-0.1%), with a cutoff of 420 eV. Its points began at r²SCAN+rVV10's, and it had no search of its own for other sites or paths.", "PBEsol": "Converged in the same way at its own lattice constant (-1.2%), with a cutoff of 420 eV. r²SCAN+rVV10's points didn't give its barriers, so it had a search of its own, from those paths.", "HSE06+D3(BJ)": "Single points on r²SCAN+rVV10's structures, at 420 eV, with the search for lower electronic states. D3 has its published weights, under which its coefficients can jump along a path, so the barriers are HSE06's without it. Only each route's highest saddle was repeated.", "search": "The learned potential PET-MAD-S v1.6.0 and then PET-OMat-S v1.0.0, corrected to this case's 13 r²SCAN+rVV10 points, proposed the structures. From 8 unlike places it found 2 sites and traced 2 paths between sites. Exchange with the surface's atoms isn't covered. Every energy here is DFT's, but which sites a saddle joins, and the stability of each point in other directions, rest on that corrected potential.", "left_out": "The energies have no zero-point or thermal part, and no spin–orbit coupling. The cell is neutral, and the surface has no defects but those named."}, "known_errors": ["Against 87 measured barriers on flat faces, mostly of metals, r²SCAN+rVV10's median error is 26% (0.08 eV), more often too high than too low, which misses our mark of 20%. Between cases that share an adatom or a substrate and differ by over 0.1 eV, it has the right order in 169 of 186 pairs, with a mean error of 47% of the mean difference. The measurements have errors too, and those of different laboratories sometimes differ severalfold. Only 9 of them aren't on metals (Ge(001), Si(001), TiO2(110), graphene), and there the median error is 31% (0.09 eV), or 26% in PBEsol.", "Against 26 measured adsorption energies of metal atoms, nearly all on metals, r²SCAN+rVV10's median error is 26% (0.53 eV; always guessing the measured median gives 15%), and it binds too strongly in 21. That misses our mark of 10%.", "A harder search from other starts, begun on another potential, was made for 10 random cases of this sort. It changed 1 of 8 barriers by over 0.03 eV (+0.03 eV), and 1 more had a value in only one of the searches. Rearranged structures are only met by chance, and it met one over 0.1 eV below the usual search's lowest in none of those cases. In one its lowest site was 0.4 eV (15%) higher.", "In 5 random cases on sheets, a wider cell changed barriers by a mean of 0.01 eV (2% of their mean size) and at most 0.02 eV, and adsorption energies by a mean of 0.03 eV (1% of their mean size) and at most 0.08 eV. In 1 case the larger cell gave no barrier."], "meanings": "An adsorption energy is from the clean slab and the free atom, and is negative where the atom binds. A barrier for hopping is the highest saddle on the lowest route that was found from the adatom's lowest site to a copy of it, less that site's energy. A structure counts as rearranged, and not as a site, if an atom of the slab has left its place, or if the adatom lies over 2 Å below where it would touch the slab from above (by covalent radii).", "doubts": ["Some of these results are doubtful; see the notes after them."], "energies_eV": {"barrier for hopping, in the easiest direction": {"r²SCAN+rVV10": 1.142, "rev-vdW-DF2": 1.074, "HSE06": 1.178}, "adsorption energy": {"r²SCAN+rVV10": -4.082, "rev-vdW-DF2": -4.871, "PBEsol": -5.438, "HSE06+D3(BJ)": -4.304}}, "not_found": ["PBEsol has no barrier for hopping in the easiest direction, as it didn't converge on a saddle at the top of the path."], "agreement_between_methods": ["The barrier for hopping spans 0.104 eV among these 3 methods, or 9% of their mean size.", "The adsorption energy spans 1.356 eV among these 4 methods, or 29% of their mean size.", "They agree on the sign of each energy that more than one of them gives."], "rates_per_second": {"about": "At 25, 100, 250 and 400 °C, for crossing one copy of that saddle from the site that its barrier counts from, by transition-state theory with no tunnelling or recrossing. Every method takes r²SCAN+rVV10's prefactors, which treat the adatom alone, on a held slab, as a quantum harmonic oscillator. The prefactors haven't been checked against measurements, and an error of 0.1 eV in a barrier changes a rate 49-fold at 25 °C and 5.6-fold at 400 °C.", "hopping, in the easiest direction": {"prefactor": "5.8e12, 5.8e12, 5.7e12, 5.7e12 (from vibrations of 5.1, 6.0 and 6.2 THz at the site, and 5.1 and 6.7 THz across the saddle)", "r²SCAN+rVV10": "2.9e-7, 2.2e-3, 5.7e1, 1.6e4", "rev-vdW-DF2": "4.1e-6, 1.8e-2, 2.6e2, 5.2e4", "HSE06": "7.1e-8, 7.1e-4, 2.6e1, 8.6e3", "fastest_over_slowest": "57, 25, 10, 6"}}, "routes_in_r²SCAN+rVV10": {"barrier for hopping, in the easiest direction": "Routes of this height span the whole plane. On the corrected potential one of them has 2 moves, of 2.2 and 2.2 Å, and advances by (-3.8, 0.0) Å."}, "sites_and_saddles_in_r²SCAN+rVV10": {"lowest site": {"place": "the site above a chalcogen of the lower plane", "nearest_neighbours_A": "3 Se at 2.48, 2 Hf at 3.04, 1 Hf at 3.10", "height_over_the_clean_slab's_outermost_atom_A": 0.79, "most_displaced_atom_of_the_slab": "Se, by 0.26 Å", "adatom's_Bader_charge_e": 0.86, "adatom's_Hirshfeld_moment_muB": 0.7, "cell's_moment_muB": 1.0, "highest_filled_and_lowest_empty_level_at_the_sampled_k_points_from_the_vacuum_eV": {"HSE06+D3(BJ)": [-5.04, -4.67]}, "atoms_around_the_adatom_A": "Nb 0.00 0.00 0.00; Se -2.06 -1.19 -0.67; Se 0.03 2.39 -0.66; Se 2.08 -1.17 -0.66; Hf -1.76 1.04 -2.25; Hf 0.02 -2.04 -2.25; Hf 1.80 1.04 -2.29; Se 0.01 0.01 -3.97"}, "saddle of the hop": {"energy_over_the_lowest_site_eV": 1.142, "place": "1.0 Å from the site above Hf", "nearest_neighbours_A": "2 Se at 2.46, 1 Hf at 2.74", "height_over_the_clean_slab's_outermost_atom_A": 0.89, "most_displaced_atom_of_the_slab": "Se, by 0.40 Å", "adatom's_Bader_charge_e": 0.94, "adatom's_Hirshfeld_moment_muB": 1.44, "cell's_moment_muB": 1.0, "adatom's_rough_share_of_the_motion_along_the_path": 0.85, "atoms_around_the_adatom_A": "Nb 0.00 0.00 0.00; Se -1.23 1.91 -0.95; Se 1.04 -2.02 -0.95; Hf 0.78 0.45 -2.59; Se 2.47 1.43 -0.74; Se -2.74 -1.58 -0.73; Hf -1.03 -2.77 -2.45; Hf -2.92 0.49 -2.45"}, "other site 1": {"energy_over_the_lowest_site_eV": 0.506, "place": "the site above Hf", "nearest_neighbours_A": "3 Se at 2.52, 1 Hf at 2.72", "height_over_the_clean_slab's_outermost_atom_A": 1.1, "most_displaced_atom_of_the_slab": "Se, by 0.13 Å", "adatom's_Bader_charge_e": 0.99, "adatom's_Hirshfeld_moment_muB": 1.41, "cell's_moment_muB": 1.0, "atoms_around_the_adatom_A": "Nb 0.00 0.00 0.00; Se -1.98 1.14 -1.06; Se 1.98 1.14 -1.06; Se 0.00 -2.29 -1.06; Hf 0.00 0.00 -2.72; Se 0.00 4.32 -1.09; Se -3.75 -2.16 -1.10; Se 3.75 -2.16 -1.09"}}, "in_the_other_searches": {"PBEsol": {"lowest site": {"place": "the site above a chalcogen of the lower plane", "nearest_neighbours_A": "3 Se at 2.45, 2 Hf at 3.06, 1 Hf at 3.07", "size_of_the_adatom's_moment_muB": 0.26}}}, "clean_surface": {"band_edges_on_a_Γ_centred_3x3_mesh_from_the_vacuum_eV": {"r²SCAN+rVV10": [-5.9, -4.94], "HSE06+D3(BJ)": [-6.1, -4.78]}, "the_same_at_the_k_points_of_the_adatom's_runs,_which_can_miss_the_edges": {"r²SCAN+rVV10": [-5.9, -4.95], "HSE06+D3(BJ)": [-6.1, -4.78]}}, "free_atom": {"moment_muB": {"r²SCAN+rVV10": 5.0, "rev-vdW-DF2": 5.0, "PBEsol": 5.0, "HSE06+D3(BJ)": 5.0}, "has_fractional_occupations_in": ["rev-vdW-DF2", "PBEsol"]}, "notes_on_the_results": {"doubts": ["In r²SCAN+rVV10 the lowest site, saddle of the hop and other site 1 have partly filled or nearly touching levels, so the energy and moment there may depend on the cell and the k-mesh, and no polaron was sought.", "For the saddle of the hop, the program warned in HSE06+D3(BJ) of changed filling.", "For the saddle of the hop, the program warned in HSE06+D3(BJ) of excitonic instability.", "In HSE06+D3(BJ) the saddle of the hop has partly filled or nearly touching levels, so the energy and moment there may depend on the cell and the k-mesh, and no polaron was sought."]}, "run_times": ["r²SCAN+rVV10 scan of a sheet's lattice constant in the DFT code (3 atoms): 20 s on 8 vCPUs (AMD EPYC).", "r²SCAN+rVV10 relaxation of a clean slab (48 atoms): 264 s on 16 vCPUs (AMD EPYC).", "search for sites and paths on the learned potential PET-MAD-S v1.6.0 (49 atoms): 53 s on 8 vCPUs (Intel Xeon).", "r²SCAN+rVV10 single points that steer the search in the DFT code, 3 runs (49 atoms): 14 to 22 s each on one H100.", "search for sites and paths on the learned potential PET-OMat-S v1.0.0, corrected to the DFT points so far, 7 runs (49 atoms): 69 to 163 s each on 8 vCPUs (AMD EPYC, Intel Xeon).", "r²SCAN+rVV10 points that settle a minimum, and its search for lower states, in the DFT code, 2 runs (49 atoms): 29 to 32 s each on one H100.", "r²SCAN+rVV10 points that settle a saddle, and its search for lower states, in the DFT code (49 atoms): 36 s on one H100.", "r²SCAN+rVV10 single point of a clean slab, with the search for lower states, in the DFT code (48 atoms): 236 s on 16 vCPUs (AMD EPYC).", "r²SCAN+rVV10 states of a free atom in the DFT code (1 atoms): 89 s on 8 vCPUs (AMD EPYC).", "r²SCAN+rVV10 single point of a clean slab, for its band edges, in the DFT code (48 atoms): 9 s on one H200.", "r²SCAN+rVV10 single points for the adatom's vibrations in the DFT code, 2 runs (49 atoms): 27 s each on one H100.", "rev-vdW-DF2 scan of a sheet's lattice constant in the DFT code (3 atoms): 25 s on 8 vCPUs (AMD EPYC).", "rev-vdW-DF2 relaxation of a clean slab, 2 runs (48 atoms): 17 to 152 s each on 16 vCPUs (AMD EPYC).", "rev-vdW-DF2 single point of a clean slab, with the search for lower states, in the DFT code (48 atoms): 123 s on 16 vCPUs (AMD EPYC).", "rev-vdW-DF2 states of a free atom in the DFT code (1 atoms): 267 s on 8 vCPUs (AMD EPYC).", "rev-vdW-DF2 points that settle a minimum, and its search for lower states, in the DFT code (49 atoms): 33 s on one H100.", "rev-vdW-DF2 points that settle a saddle, and its search for lower states, in the DFT code (49 atoms): 48 s on one H100.", "PBEsol scan of a sheet's lattice constant in the DFT code (3 atoms): 18 s on 8 vCPUs (AMD EPYC).", "PBEsol relaxation of a clean slab, 2 runs (48 atoms): 10 to 121 s each on 16 vCPUs (AMD EPYC).", "PBEsol single point of a clean slab, with the search for lower states, in the DFT code (48 atoms): 105 s on 16 vCPUs (AMD EPYC).", "PBEsol states of a free atom in the DFT code (1 atoms): 28 s on 8 vCPUs (AMD EPYC).", "PBEsol points that settle a minimum, and its search for lower states, in the DFT code, 2 runs (49 atoms): 28 to 31 s each on one H100.", "PBEsol points that settle a saddle, and its search for lower states, in the DFT code, 3 runs (49 atoms): 29 to 61 s each on one H100.", "PBEsol single points that steer the search in the DFT code, 2 runs (49 atoms): 15 to 17 s each on one H100.", "HSE06+D3(BJ) single point of a clean slab, with the search for lower states, in the DFT code (48 atoms): 45 s on one H200.", "HSE06+D3(BJ) states of a free atom in the DFT code (1 atoms): 329 s on 8 vCPUs (AMD EPYC 9755).", "HSE06+D3(BJ) single point of a clean slab, for its band edges, in the DFT code (48 atoms): 15 s on one H200.", "HSE06+D3(BJ) single points, with the search for lower states, in the DFT code (49 atoms): 118 s on one H100."]}